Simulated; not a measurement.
{"formula": "SrZrO3", "space_group": "P4/mbm", "property": "refractive index and optical absorption", "method": {"name": "r²SCAN by independent particles, moved to HSE06's gap, without excitons, local fields, phonons or spin–orbit coupling", "program": "dft", "known_error": "In our tests on 54 crystals with direct gaps over 1.2 eV, it missed the refractive index measured below the gap by 3% on average, while Abbe numbers were about a quarter too high, and absorption near the edge was often only half the measured."}, "notes": ["The remaining notes are on the crystal's structure and ground state.", "The gap in r²SCAN is typically 20 to 30% too narrow, by our tests."], "values": {"refractive_index_at_long_wavelengths": 1.98, "electronic_permittivity": 3.92, "refractive_index_at_589_nm": 2.02, "birefringence_at_long_wavelengths": 0.008, "birefringence_at_589_nm": 0.008, "abbe_number": 38, "onset_of_direct_absorption_at_1_per_μm_eV": 5.25, "onset_above_band_gap_eV": 0.43, "onset_of_direct_absorption_at_10_per_μm_eV": 5.71, "direct_absorption_at_589_nm_per_μm": 0, "efficiency_of_an_ideal_solar_cell_0.5_μm_thick_by_direct_absorption_percent": 0.0}, "structure": {"cell": {"a": 5.775, "c": 4.185}, "sites": [["Sr", "2c", 0, 0.5, 0.5], ["Zr", "2a", 0, 0, 0], ["O", "2b", 0, 0, 0.5], ["O", "4g", 0.1941, 0.6941, 0]], "relaxed_in": "r²SCAN", "starting_structure": "a calculated one from the Materials Project"}, "ground_state": {"method": "r²SCAN", "program": "dft", "energy_above_hull_meV_per_atom": 17, "magnetic_order": "none"}, "notes_on_the_results": {"notes": ["Every transition is moved up by 1.03 eV, which makes the least direct gap 5.06 eV, as in HSE06. The band gap in HSE06 is 4.82 eV, and without phonons nothing is absorbed between the two.", "The transition across r²SCAN's least direct gap, at Γ, is weak: its Kane energy 2|p|²/m is 0.10 eV, as a mean over polarisations (0.00 across c and 0.31 along c). Several states lie at each end, and the Kane energy is summed over those at one end. The first transition at that point whose mean Kane energy is 1 eV or more lies 0.57 eV higher.", "The polarisations' onsets lie close together: their spread, from where one reaches 1 per μm to where all do, is 0.03 eV.", "Up to 12 eV, the mean ε₂, smoothed, has peaks of 6.8 at 8.1 eV and 4.8 at 9.9 eV.", "The onsets share the error of HSE06's gap. In our tests on crystals other than halides to which it gave 4 to 6 eV, HSE06 missed 14 measured band gaps by 0.4 eV on average, nearly always too narrow, and 28 edges of absorption by as much, either way.", "The remaining notes are on the crystal's structure and ground state.", "The crystal lies 17 meV per atom above another structure of this formula, a measured one (COD 1528398) in space group Pnma."]}, "run_times": {"this_property": ["HSE06 single point with band energies (10 atoms, 54 k-points, bands at 6 k-points): 15 s on 16 vCPUs (AMD EPYC).", "r²SCAN single point with independent-particle optics, 2 runs (10 atoms, 175 k-points): 11 s (1 k-point for the optics, 38 empty bands) and 2.2 min (51 empty bands) on 4 vCPUs (AMD EPYC).", "Together these used 14 vCPU-minutes."]}}